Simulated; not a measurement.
{"formula": "NaCu2UCl8", "space_group": "P-1", "property": "band gap", "method": {"name": "HSE06, without phonons or spin–orbit coupling", "program": "dft", "known_error": "We have no test on such magnets, and in our tests on four magnetic dioxides of actinides HSE06 missed the measured gap by 0.3 eV on average."}, "notes": ["Whether the gap is direct is judged in the zone of the magnetic cell, which is twice as large as the crystal's primitive cell and folds its bands.", "Spin–orbit coupling, which is left out, splits a partly filled f shell, and may change this gap markedly.", "The remaining notes are on the crystal's structure and ground state.", "r²SCAN binds monovalent Cu in halides too weakly against divalent Cu and the metal, by 0.3 to 0.5 eV for each Cu atom in our tests against measurement. So it makes the real CuCl, CuBr and CuI unstable, and halides with less Cu too stable.", "The ground state's moments on uranium are the spins alone, without the orbital moments that spin–orbit coupling brings. The real moments on uranium, and their order, may be quite different, or they may vanish.", "r²SCAN+U can choose the wrong magnetic order, or give one to a crystal that really has none."], "values": {"band_gap_eV": 1.02, "gap_type": "direct", "least_direct_gap_eV": 1.02, "band_gap_with_spin_orbit_eV": null, "sizes_of_the_largest_moments_within_atomic_spheres_μB": {"U": 1.86, "Cu": 0.37}}, "structure": {"cell": {"a": 6.294, "b": 6.643, "c": 8.301, "alpha": 72, "beta": 89.82, "gamma": 76.09}, "sites": [["Na", "1a", 0, 0, 0], ["Cu", "2i", 0.4442, 0.3629, 0.1649], ["U", "1b", 0, 0, 0.5], ["Cl", "2i", 0.1003, 0.2252, 0.6782], ["Cl", "2i", 0.1132, 0.2482, 0.2007], ["Cl", "2i", 0.4029, 0.7418, 0.5622], ["Cl", "2i", 0.4295, 0.7248, 0.0638]], "relaxed_in": "r²SCAN+U (U = 1 eV on uranium)", "starting_structure": "a calculated one from the Alexandria database"}, "ground_state": {"method": "r²SCAN+U", "program": "dft", "energy_above_hull_meV_per_atom": 25, "band_gap_eV": 0.44, "band_gap_with_spin_orbit_eV": 0.42, "magnetic_order": "antiferromagnetic"}, "notes_on_the_results": {"notes": ["HSE06 with spin–orbit coupling isn't set up here for magnets. The change that the coupling makes in r²SCAN+U would leave a gap of 1.00 eV, but what it does to this partly filled shell there needn't hold in HSE06.", "The remaining notes are on the crystal's structure and ground state.", "Against the structure on which the magnetic orders were first compared, the lowest one's relaxation shifts atoms by up to 0.06 Å."]}, "run_times": {"this_property": ["HSE06 single point with band energies, 2 runs (24 atoms, 12 k-points, bands at 4 k-points, spin-polarised): 34 to 59 min each on 32 vCPUs (Intel Xeon).", "PBEsol+U single point, 2 runs (24 atoms, 6 k-points, spin-polarised): 50 s to 11 min each on 4 vCPUs (Intel Xeon).", "PBEsol+U search for the lowest filling of the orbitals (24 atoms, 6 k-points, spin-polarised, light settings): 11 min on 4 vCPUs (Intel Xeon).", "Together these used 51 vCPU-hours."]}}